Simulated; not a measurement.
{"material": "amorphous Sm₀.₉Ti₀.₁O₁.₅₅ on Si", "family": "amorphous insulators on silicon, germanium and other cubic channels", "design": {"channel": "Si", "host": "Sm", "guest": "Ti", "share": 0.1, "nitrogen": 0}, "what": "one cell of amorphous Sm₀.₉Ti₀.₁O₁.₅₅", "formula": "Sm34Ti4O59", "method": "Quenched from the melt with the learned potential PET-MAD, which also gave the vibrations, and relaxed with its cell in r²SCAN (our DFT code). The gap with vibrations is from one snapshot, so its difference from the gap at rest is noisy. A gap is at Γ. It passes over one filled level for every 20 anions, and up to as many empty ones that are spread over fewer than ten atoms. The optical permittivity is from r²SCAN in VASP.", "check_against_measurements": {"summary": "This method failed its check, against internal photoemission from one group on 12 channels and photoemission from seven groups on silicon. Between channels, a change in the insulator's conduction edge over the channel's valence edge was 0.68 eV off (root mean square), where 0.5 was allowed and predicting no change gives 0.70. A change of insulator was 0.69 eV off for electrons, against 0.64, and 0.87 for holes, against 0.92. Without silica, both were about twice as far off as predicting no change. Against internal photoemission, the conduction edges of insulators other than silica lay 0.5 eV too low on silicon, on average, and 0.5 eV too high on germanium. Barriers for holes were 0.7 eV too high on average, and Al₂O₃'s and HfO₂'s on silicon 0.9 to 2.3 eV too high. Nine of the alloy channels weren't compared, SiGe among them. The channel's gap, which the barrier for electrons subtracts, is unchecked, as are the density, the permittivity and the bonds.", "properties": {}}, "known_limit": "Where our DFT code holds a lanthanide's 4f shell in the core, it uses pslibrary's PAW files with an added f projector. That projector was set by agreement with VASP, so a repeat in VASP isn't wholly independent.", "caveats": ["The learned potential treated Sm as Y. DFT has Sm with its 4f shell in the core, so the edges leave out any 4f levels.", "By our own rule, a cell is partly crystallised if its cations' strongest Bragg peak is over half a perfect crystal's. Glassy ones have 0.15 to 0.4 of it, and some lie between.", "The hybrid's gaps of these glasses can miss those of real films by about 2 eV either way. Silica's is 9.9 eV against a measured 8.9 (Afanas'ev and Stesmans, 2000)."], "quench_ps": 13.8, "partly_crystallised": false, "density_g_cm3": 6.741, "optical_permittivity_zz": 4.032, "gap_ev": {"r2scan": 4.038, "hse06": 5.044, "dielectric_dependent_pbe0": 5.778, "dielectric_dependent_pbe0_with_vibrations": 5.392}, "cations": {"Sm": {"anions_around": 6.353, "median_bond_angstrom": 2.356}, "Ti": {"anions_around": 5.0, "median_bond_angstrom": 1.894}}, "largest_force_left_ev_angstrom": 0.027, "structure_from_learned_potential": {"lattice_angstrom": [[11.334, 0.0, 0.0], [0.0, 11.334, 0.0], [0.0, 0.0, 11.334]], "sites_fractional": [["O", 0.1659, 0.6664, 0.4879], ["Sm", 0.287, 0.4738, 0.9194], ["O", 0.1745, 0.0198, 0.6361], ["O", 0.4477, 0.6613, 0.6074], ["Sm", 0.7956, 0.3338, 0.5696], ["O", 0.3285, 0.037, 0.2593], ["O", 0.8402, 0.463, 0.4197], ["Sm", 0.4063, 0.753, 0.055], ["O", 0.1967, 0.9265, 0.8979], ["O", 0.9096, 0.8298, 0.8655], ["O", 0.9986, 0.3797, 0.0986], ["O", 0.5326, 0.1724, 0.8418], ["O", 0.3521, 0.2861, 0.2857], ["O", 0.4075, 0.9707, 0.729], ["Sm", 0.506, 0.9689, 0.2301], ["Sm", 0.7508, 0.0327, 0.4926], ["O", 0.6908, 0.0488, 0.6952], ["O", 0.2728, 0.7863, 0.186], ["Sm", 0.3215, 0.7179, 0.3569], ["Ti", 0.7275, 0.4599, 0.3043], ["O", 0.9177, 0.958, 0.5919], ["O", 0.4299, 0.4602, 0.7856], ["Sm", 0.9888, 0.2173, 0.2976], ["Sm", 0.5258, 0.2081, 0.3707], ["Sm", 0.0743, 0.8362, 0.5351], ["O", 0.1564, 0.3291, 0.8806], ["O", 0.7482, 0.6693, 0.7272], ["O", 0.3517, 0.5218, 0.3885], ["O", 0.5682, 0.8463, 0.0953], ["O", 0.6656, 0.0563, 0.3198], ["O", 0.5344, 0.1619, 0.1712], ["O", 0.6487, 0.602, 0.3887], ["Sm", 0.7752, 0.1684, 0.833], ["Sm", 0.2617, 0.0277, 0.4326], ["O", 0.5769, 0.3941, 0.3301], ["Ti", 0.2512, 0.9331, 0.747], ["Sm", 0.0239, 0.5395, 0.4568], ["O", 0.7431, 0.5581, 0.1769], ["O", 0.7269, 0.2873, 0.9925], ["Sm", 0.0426, 0.4222, 0.7508], ["Sm", 0.5121, 0.4912, 0.5057], ["O", 0.7957, 0.3273, 0.2297], ["O", 0.0459, 0.8424, 0.0777], ["O", 0.0976, 0.9181, 0.3599], ["O", 0.9043, 0.5088, 0.6334], ["Sm", 0.5137, 0.1563, 0.65], ["Sm", 0.4186, 0.4572, 0.2093], ["O", 0.9335, 0.259, 0.6972], ["O", 0.9376, 0.0921, 0.8994], ["O", 0.1463, 0.5788, 0.8186], ["Sm", 0.8782, 0.9414, 0.0266], ["Sm", 0.2558, 0.6181, 0.6547], ["Sm", 0.7677, 0.652, 0.5303], ["O", 0.0962, 0.3922, 0.328], ["O", 0.8887, 0.1793, 0.4559], ["Sm", 0.4905, 0.859, 0.5514], ["O", 0.9172, 0.1082, 0.1545], ["Sm", 0.5352, 0.9854, 0.9111], ["Sm", 0.2037, 0.9546, 0.1177], ["O", 0.4993, 0.8143, 0.3544], ["Sm", 0.3558, 0.1898, 0.1144], ["O", 0.8992, 0.4853, 0.872], ["Sm", 0.0811, 0.7618, 0.8908], ["Sm", 0.9821, 0.7889, 0.2602], ["O", 0.935, 0.7189, 0.4511], ["Sm", 0.5362, 0.6424, 0.7879], ["Sm", 0.2554, 0.3445, 0.4477], ["Ti", 0.0971, 0.4735, 0.1867], ["Sm", 0.7664, 0.865, 0.736], ["Sm", 0.0461, 0.2156, 0.9897], ["Sm", 0.7259, 0.1611, 0.1448], ["O", 0.6651, 0.5254, 0.8972], ["O", 0.6903, 0.8406, 0.5471], ["O", 0.3707, 0.6656, 0.8918], ["O", 0.7188, 0.3427, 0.7557], ["Sm", 0.0162, 0.1246, 0.5957], ["O", 0.1732, 0.7904, 0.7102], ["O", 0.1376, 0.1829, 0.446], ["Sm", 0.6481, 0.7244, 0.2297], ["O", 0.7118, 0.0366, 0.9798], ["O", 0.029, 0.6012, 0.247], ["O", 0.4272, 0.3064, 0.5339], ["O", 0.6533, 0.2109, 0.5218], ["Sm", 0.5578, 0.3556, 0.8915], ["O", 0.1656, 0.1476, 0.1129], ["O", 0.4597, 0.0513, 0.4893], ["O", 0.8141, 0.8312, 0.1924], ["O", 0.3874, 0.9885, 0.0405], ["Ti", 0.7738, 0.5099, 0.7679], ["O", 0.4823, 0.6292, 0.1727], ["O", 0.301, 0.8526, 0.5007], ["Sm", 0.8157, 0.445, 0.041], ["O", 0.6671, 0.4971, 0.6125], ["O", 0.4178, 0.3627, 0.032], ["O", 0.1579, 0.4497, 0.5887], ["O", 0.5893, 0.8283, 0.8138], ["O", 0.2374, 0.5061, 0.1175]]}, "structure_after_r2scan": {"lattice_angstrom": [[11.708, -0.299, 0.213], [-0.299, 11.949, 0.141], [0.213, 0.141, 11.014]], "sites_fractional": [["O", 0.1603, 0.6854, 0.4637], ["Sm", 0.2967, 0.4598, 0.9075], ["O", 0.1732, 0.0114, 0.6727], ["O", 0.4425, 0.6649, 0.6098], ["Sm", 0.8142, 0.332, 0.5472], ["O", 0.3263, 0.0371, 0.2716], ["O", 0.8228, 0.4882, 0.4071], ["Sm", 0.388, 0.762, 0.0366], ["O", 0.2405, 0.8556, 0.8996], ["O", 0.904, 0.8294, 0.8741], ["O", 0.9941, 0.379, 0.0804], ["O", 0.5508, 0.1752, 0.8492], ["O", 0.3503, 0.2876, 0.2863], ["O", 0.4066, 0.9812, 0.7328], ["Sm", 0.5048, 0.9768, 0.2314], ["Sm", 0.7492, 0.0383, 0.4895], ["O", 0.6801, 0.0421, 0.6959], ["O", 0.2581, 0.7863, 0.1929], ["Sm", 0.3385, 0.7084, 0.3525], ["Ti", 0.7015, 0.4778, 0.3055], ["O", 0.9142, 0.9554, 0.6011], ["O", 0.4467, 0.4447, 0.7601], ["Sm", 0.0363, 0.1309, 0.3113], ["Sm", 0.5297, 0.2216, 0.3667], ["Sm", 0.0583, 0.8425, 0.5342], ["O", 0.1573, 0.3204, 0.8664], ["O", 0.7663, 0.6768, 0.7267], ["O", 0.3449, 0.5172, 0.4025], ["O", 0.5564, 0.8529, 0.0826], ["O", 0.6694, 0.0592, 0.3104], ["O", 0.5359, 0.1676, 0.1672], ["O", 0.6288, 0.6089, 0.3876], ["Sm", 0.7749, 0.1765, 0.8219], ["Sm", 0.2832, 0.0299, 0.4655], ["O", 0.557, 0.4083, 0.3489], ["Ti", 0.2603, 0.908, 0.7356], ["Sm", 0.0226, 0.5439, 0.4467], ["O", 0.7108, 0.5655, 0.1663], ["O", 0.7496, 0.2927, 0.9797], ["Sm", 0.0409, 0.4301, 0.757], ["Sm", 0.4952, 0.4822, 0.5384], ["O", 0.7469, 0.3477, 0.2287], ["O", 0.0467, 0.8569, 0.0684], ["O", 0.0843, 0.9457, 0.3471], ["O", 0.9022, 0.5075, 0.6236], ["Sm", 0.5091, 0.1552, 0.654], ["Sm", 0.416, 0.4642, 0.2096], ["O", 0.9345, 0.2711, 0.6938], ["O", 0.947, 0.0958, 0.8657], ["O", 0.1619, 0.5757, 0.8236], ["Sm", 0.8762, 0.943, 0.0299], ["Sm", 0.2455, 0.6392, 0.6409], ["Sm", 0.7607, 0.6613, 0.518], ["O", 0.0895, 0.3856, 0.3302], ["O", 0.9035, 0.1645, 0.4639], ["Sm", 0.5046, 0.8593, 0.5779], ["O", 0.9188, 0.1085, 0.1482], ["Sm", 0.543, 0.985, 0.9045], ["Sm", 0.2107, 0.9532, 0.1193], ["O", 0.4965, 0.8249, 0.3635], ["Sm", 0.3591, 0.1929, 0.1107], ["O", 0.9071, 0.5231, 0.8671], ["Sm", 0.0648, 0.741, 0.8958], ["Sm", 0.9911, 0.7737, 0.2476], ["O", 0.938, 0.7209, 0.4466], ["Sm", 0.5537, 0.6345, 0.7846], ["Sm", 0.246, 0.3416, 0.456], ["Ti", 0.0891, 0.4563, 0.1807], ["Sm", 0.7731, 0.8669, 0.736], ["Sm", 0.041, 0.2114, 0.9915], ["Sm", 0.7354, 0.1727, 0.1461], ["O", 0.6782, 0.5208, 0.8972], ["O", 0.6981, 0.8431, 0.5385], ["O", 0.4016, 0.6261, 0.9124], ["O", 0.7327, 0.3569, 0.7393], ["Sm", 0.0162, 0.1153, 0.6428], ["O", 0.1341, 0.7822, 0.7091], ["O", 0.1533, 0.1669, 0.4782], ["Sm", 0.6353, 0.7325, 0.2235], ["O", 0.7186, 0.0412, 0.9784], ["O", 0.0234, 0.5863, 0.2222], ["O", 0.4147, 0.2859, 0.5394], ["O", 0.6593, 0.2159, 0.5218], ["Sm", 0.5708, 0.3578, 0.8855], ["O", 0.1609, 0.1411, 0.1216], ["O", 0.4745, 0.0467, 0.4856], ["O", 0.8205, 0.8174, 0.1914], ["O", 0.3899, 0.0014, 0.0392], ["Ti", 0.7845, 0.5194, 0.7564], ["O", 0.4503, 0.6499, 0.1882], ["O", 0.2997, 0.8545, 0.5654], ["Sm", 0.816, 0.4575, 0.0426], ["O", 0.6558, 0.5241, 0.6304], ["O", 0.4249, 0.3645, 0.0289], ["O", 0.1506, 0.4687, 0.5838], ["O", 0.5757, 0.8254, 0.7898], ["O", 0.2332, 0.4799, 0.1171]]}, "run_times": ["r²SCAN and HSE06 on the channel's crystal in our DFT code (8 atoms): 26 s on 16 vCPUs (Intel Xeon).", "melt, quench and vibrations of the glass with PET-MAD, 6 runs (97 atoms): 1,879 to 2,250 s each on 4 vCPUs (AMD EPYC).", "r²SCAN relaxation of the glass in our DFT code, 6 runs (97 atoms): 173 to 703 s each on 16 vCPUs (AMD EPYC, Intel Xeon).", "levels of the glass in our DFT code, once with HSE06 and twice with dielectric-dependent PBE0, 6 runs (97 atoms): 333 to 604 s each on 16 vCPUs (AMD EPYC, Intel Xeon).", "melt and quench of the insulator on the channel with PET-MAD, 10 runs (206 atoms): 610 to 1,361 s each on 16 vCPUs (AMD EPYC, Intel Xeon).", "r²SCAN relaxation of the stack in our DFT code, 10 runs (206 atoms): 108 to 356 s each on 16 vCPUs (AMD EPYC, Intel Xeon)."]}